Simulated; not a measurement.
{"material": "amorphous Ta₃₉La₃₃Hf₂₈ oxide", "nominal_atomic_percent": {"Hf": 9.24, "La": 10.89, "O": 67.0, "Ta": 12.87}, "how_its_cells_were_made": "The learned potential PET-MAD-S 1.6 cooled 6 melts of about 101 atoms (starting temperature 4400 to 4500 K) at 97 to 99 K/ps, with its pressure corrected to DFT's, to 45% of their starting temperature, and then to 300 K in a few ps. VASP, in r²SCAN+rVV10 without spin, then relaxed each glass's atoms and volume at 0 K. Springs kept the hot anions from pairing. So fast a quench leaves more disorder than a real glass has, and the composition may really crystallise or unmix.", "cell": "Number 3 of 6. One cell's values scatter about the glass's.", "atoms_in_the_cell": {"Hf": 10, "La": 11, "O": 69, "Ta": 13}, "structure": {"method": "A learned potential's quench, last relaxed in r²SCAN+rVV10 by our DFT code.", "cubic_cell_side_angstrom": 11.328, "positions_angstrom": {"Hf": [[11.3, 7.76, 10.49], [2.68, 7.61, 8.14], [5.64, 7.79, 5.17], [0.8, 1.25, 6.26], [3.25, 11.17, 8.74], [3.68, 8.37, 11.25], [5.54, 5.99, 9.65], [10.71, 3.95, 11.12], [3.49, 3.54, 7.46], [6.06, 8.94, 8.19]], "La": [[8.97, 9.05, 4.82], [9.17, 2.5, 7.87], [7.94, 8.49, 0.55], [10.13, 5.84, 2.39], [2.97, 4.28, 0.6], [6.67, 0.34, 6.43], [9.13, 6.58, 8.25], [2.41, 9.58, 5.43], [6.06, 1.61, 1.97], [2.57, 0.33, 1.01], [9.62, 0.32, 1.88]], "O": [[10.87, 1.78, 11.25], [0.54, 10.97, 1.97], [2.72, 5.41, 8.06], [4.63, 6.17, 4.43], [5.38, 8.51, 1.2], [6.6, 9.56, 10.16], [7.72, 10.4, 8.13], [6.49, 1.14, 10.94], [1.28, 4.24, 10.21], [6.26, 3.96, 4.52], [7.03, 6.4, 10.96], [4.44, 9.1, 4.12], [10.42, 5.91, 11.01], [1.94, 2.42, 1.87], [10.21, 7.77, 6.54], [7.15, 10.71, 2.28], [8.09, 4.58, 7.37], [1.72, 2.41, 4.69], [6.78, 9.15, 6.24], [10.03, 7.09, 4.2], [6.89, 8.52, 3.65], [4.51, 7.82, 9.3], [10.45, 2.31, 5.91], [1.82, 0.76, 9.98], [0.47, 10.87, 5.51], [6.77, 7.01, 8.39], [5.6, 4.45, 2.02], [1.69, 7.36, 6.3], [8.78, 4.07, 0.8], [4.27, 2.37, 11.26], [9.92, 9.36, 2.53], [7.81, 2.46, 5.84], [4.18, 6.19, 11.18], [3.96, 3.5, 5.56], [7.29, 6.49, 5.48], [5.26, 0.54, 4.68], [2.06, 7.85, 10.15], [10.74, 2.4, 3.24], [0.94, 8.37, 3.98], [6.37, 4.04, 10.66], [2.81, 4.65, 2.95], [1.52, 3.19, 7.52], [4.24, 2.48, 3.19], [6.86, 1.64, 8.6], [4.38, 8.01, 6.82], [0.44, 6.69, 8.75], [8.16, 2.08, 2.79], [9.28, 0.8, 9.46], [0.02, 9.97, 10.45], [7.86, 6.36, 2.02], [3.7, 10.24, 10.45], [8.93, 0.27, 4.63], [2.31, 9.6, 7.92], [4.99, 10.67, 7.91], [5.03, 4.23, 8.64], [4.07, 1.91, 8.59], [0.02, 0.88, 8.07], [4.62, 11.14, 1.92], [2.89, 0.81, 6.46], [0.42, 4.36, 1.48], [0.05, 7.67, 1.18], [2.7, 0.04, 3.72], [8.66, 10.66, 0.02], [9.4, 8.12, 9.98], [9.07, 4.31, 4.37], [11.08, 5.25, 6.74], [0.49, 5.16, 4.13], [2.36, 9.04, 1.38], [10.37, 4.09, 9.05]], "Ta": [[5.52, 2.51, 9.82], [7.66, 4.68, 5.52], [1.05, 3.42, 3.2], [0.58, 9.1, 2.31], [0.09, 6.66, 5.47], [7.15, 5.03, 0.97], [4.53, 4.44, 3.81], [3.56, 1.35, 4.6], [11.25, 0.42, 9.91], [7.61, 11.23, 9.88], [0.8, 4.8, 8.39], [9.14, 2.15, 4.44], [5.59, 9.67, 2.66]]}}, "density": {"method": "The volume that VASP's r²SCAN+rVV10 gave after the learned potential's quench.", "known_error": "It was 4% from the measured density (root mean square) in 45 oxide glasses and dense films.", "g_per_cm3": 7.73}, "thermal_conductivity": {"method": "Calculated by the harmonic theory of Allen and Feldman, in r²SCAN+rVV10 without spin, by our plane-wave PAW DFT code. That relaxed the cell's atoms again at its volume, to 0.003 eV/Å, and found its force constants by perturbation theory, at 500 eV and Γ. They were interpolated to 4×4×4 wavevectors, with the long-ranged forces of the Born charges. A mode's diffusivity sums its couplings to the others by the heat flux, and we gave that sum's delta function a Gaussian's standard deviation of 0.98 meV, which is four spacings of the lower half of the modes. The modes have Bose–Einstein statistics, and the structure is frozen at every temperature. Anharmonicity, the long free paths of sound waves, any electrons' heat and a film's interfaces are left out.", "known_error": "It usually reads low, and it failed its check on films. For about 55 bulk oxide glasses at room temperature, it gave a median 0.8 of the measured value, and 0.65 to 1.1 for eight in ten. About a quarter of those were measured as diffusivities, which we multiplied by our own heat capacities. For 19 oxide and nitride films the median was 0.8 too, but that range was 0.5 to 1.6, and it predicted the changes between one laboratory's films no better than assuming none. In–Zn and In–Ga–Zn oxides read 0.45 to 0.75, and no oxide of Hf or Zr could be checked. Other temperatures are nearly unchecked, and the cold values can be much lower still, as Si₃N₄'s was at 100 K.", "at_300_k_w_per_m_k": 0.726, "along_x_y_and_z_at_300_k_w_per_m_k": [0.739, 0.697, 0.742], "by_temperature_w_per_m_k": {"100 K": 0.389, "150 K": 0.516, "200 K": 0.61, "250 K": 0.677, "300 K": 0.726, "400 K": 0.787, "500 K": 0.821, "600 K": 0.841}}, "dielectric_response": {"method": "Perturbation theory in r²SCAN+rVV10 by our DFT code, on a shifted 2×2×2 mesh, with the ions' part from the harmonic modes at Γ. One soft mode can dominate that part in a cell.", "known_error": "These weren't themselves checked against measurements. In 356 oxide cells both constants were a median 2% above those of a method in VASP, whose static constant erred by about 25% against measured oxides. That one was 1.6 to 1.8 times too high for five of nine films with much La or Zr, and only 0.4 to 0.6 of the four highest measured constants, those of Nb₂O₅, SrTa₂O₆, LaLuO₃ and a bismuth borate.", "electronic_dielectric_constant": 4.25, "static_dielectric_constant": 22.8, "mean_born_charges_e": {"Hf": 5.08, "La": 4.32, "O": -2.52, "Ta": 5.81}}, "run_times": ["r²SCAN+rVV10 relaxation, perturbation theory with a field and Allen–Feldman sums in our DFT code (103 atoms): 910 s on 16 vCPUs (AMD EPYC)."]}